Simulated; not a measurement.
{"property": "adsorption energy", "adsorbate": "NH2", "adsorbate_name": "amino radical", "adsorbate_formula": "H2N", "surface": "bare Ta(110)", "series": ["Adsorption of NHx on bare Ta(110), changing the number of H", "Adsorption of NH2 on the close-packed faces of bare metals, changing the metal"], "definition": "The energy of the slab with one adsorbate, less those of the relaxed clean slab and the free adsorbate, so that a negative one means binding. It has no zero-point, thermal or spin–orbit term.", "method": "Plane-wave PAW DFT, with a dipole correction and Gaussian smearing of 0.2 eV, extrapolated to none. r²SCAN+rVV10 relaxed the slabs at a cutoff of 570 eV with a shifted 3×3 mesh. rev-vdW-DF2, vdW-DF2 and RPBE each relaxed the lowest structure and its references again, with no search of its own (so a looser form may be lower in it) and with the slab scaled to its own lattice, at 510 eV (570 for vdW-DF2). The free adsorbate is in a box, at Γ with 0.01 eV of smearing. The DFT code's cutoffs are the middle of a smooth edge, and its single points have its search for lower electronic states. The slab's runs have no spin, and that with the adsorbate was tested for a magnetic state.", "slab": "The slab was cut from the bulk crystal, with 4 atomic layers. The lowest 2 are held at the bulk's places. Its cell has 64 Ta, and one adsorbate on one side, which is 0.81 per nm².", "search": "The learned potential PET-MAD with D3 and another learned potential proposed poses from 208 starts and 24 further moves. DFT took a few steps in 8 trials, and went on to relax 4. The search was for the whole molecule, and didn't look for its reactions, whose products may lie much lower. Starts were put in contact, so a barrier may lie between the gas and a structure here.", "known_errors": "Against 21 measured energies of atoms, CH₃, CO and NO on late transition metals, most at a higher coverage than ours, r²SCAN+rVV10 failed our check. It missed them by 0.55 eV on average (23% of their mean), always binding too strongly, and changes between like cases by 0.14 eV (38%). The other methods' errors in the energies were 20% in rev-vdW-DF2, 8% in vdW-DF2 and 8% in RPBE. For CO and NO alone r²SCAN+rVV10's error was 51%, and it put CO on another site on 4 of 5 metals where it is measured on top. Against the RPA on its own structures, on Cu, Ru, Mo and TiN, r²SCAN+rVV10 bound molecules more strongly by 0.42 eV on average (44%, in 38 cases), and atoms and radicals by 0.45 eV (12%, in 17). rev-vdW-DF2 did so by 21% and 13%. In 70 random cases, two searches that were at least as thorough as this one differed by over 0.05 eV in five (by up to 1.2 eV, or about 50%), and in a sixth only one of them found a minimum with the molecule whole. So a lower structure is missed in a few per cent or more. In 25 cases, 1.3 to 2 times the area moved the energy by 0.02 eV on average (1%), and 0.19 at most. On ten metallic faces two more held layers moved CO's and O's energies by 0.06 eV on average (2%), and by 0.13 at most.", "adsorption_energy_eV": {"r²SCAN+rVV10": -4.1, "rev-vdW-DF2": -3.97, "vdW-DF2": -3.42, "RPBE": -3.36}, "agreement": "The 4 functionals agree on the sign. They span 0.74 eV, or 18% of r²SCAN+rVV10's value.", "in_r²SCAN+rVV10": {"geometry": {"about": "A bond here is a distance within 0.4 Å of the sum of two covalent radii, or 0.3 Å with H.", "binding": "Its N is bonded to 3 Ta of the surface, in a hollow with no atom of the next layer beneath it.", "bonds_to_the_surface": {"adsorbate N (which had bonds to 2 H) to surface Ta": {"ang": [2.24, 2.25, 2.52], "bond_index_ICOBI": [0.47, 0.46, 0.16]}}, "height_of_its_lowest_N_over_the_outermost_Ta_ang": 1.53, "its_most_changed_bonds_free_and_adsorbed_ang": {"N–H": [[1.026, 1.023], [1.026, 1.029]]}, "angles_free_and_adsorbed_deg": {"at its bonded N": [[102.8], [101.3]]}, "largest_move_in_the_slab_but_for_H_ang": {"Ta": 0.09}, "shortest_distance_to_its_periodic_images_ang": 10.13}, "parts_of_the_energy_eV": {"straining_the_slab": 0.11, "straining_the_adsorbate": 0.01, "joining_the_two_in_those_shapes": -4.22}, "rVV10's_term_within_the_whole_eV": -0.17, "bader_charges_e": {"net_on_the_adsorbate's_atoms": -0.66, "at_its_closest_bonds_before_and_after": {"adsorbate N (which had bonds to 2 H)": [-0.67, -1.43], "surface Ta": [-0.13, 0.21]}}, "dipole_of_the_free_adsorbate_debye": 1.77, "work_function_clean_and_covered_eV": [4.98, 4.6], "d_band_centre_of_the_clean_site_from_the_fermi_level_eV": {"Ta": 1.24}, "moments_muB": {"free_adsorbate": 1.0, "clean_slab": 0.0, "slab_with_the_adsorbate": 0.0, "of_which_on_the_adsorbate_by_hirshfeld": 0.0}, "vibrations": {"about": "Harmonic and unscaled. The slab is fixed. Modes against the surface are rough, and those under 100 cm⁻¹ aren't listed.", "free_per_cm": [3455, 3361, 1531], "adsorbed_per_cm": [3390, 3284, 1544, 657, 418, 360, 341, 164, 119], "change_of_zero_point_energy_on_adsorption_eV": 0.12}, "other_relaxed_structures": [{"binding": "Its N is bonded to 2 Ta of the surface.", "closest_bonds": ["adsorbate N (which had bonds to 2 H) to surface Ta, 2.19 Å", "adsorbate N (which had bonds to 2 H) to surface Ta, 2.19 Å"], "energy_from_the_same_zero_eV": -4.0}], "structure": {"about": "In Å, from the slab's nearest atom, with z along the outward normal.", "cell_ang": [[11.41, 0.0, 0.0], [-3.803, 10.757, 0.0], [0.0, 0.0, 24.0]], "adsorbate": ["N 1.27 1.13 1.46", "H 0.66 1.60 2.12", "H 1.93 0.65 2.09"], "nearest_atoms_of_the_slab": ["Ta 0.00 0.00 0.00", "Ta 1.92 2.71 0.00", "Ta 2.90 -0.01 -0.09", "Ta -1.03 2.76 -0.13", "Ta 0.94 1.37 -2.28", "Ta 0.94 -2.67 -0.10", "Ta 4.75 2.72 -0.10", "Ta 3.81 -2.66 -0.07", "Ta 0.93 5.39 -0.08", "Ta 5.70 0.01 -0.07"]}}, "as_the_other_functionals_relaxed_it": {"rev-vdW-DF2": {"lattice_longer_by_percent": 0.2, "bond_from_its_N_to_Ta_ang": 2.25}, "vdW-DF2": {"lattice_longer_by_percent": 2.7, "binding": "Its N is bonded to 2 Ta of the surface.", "bond_from_its_N_to_Ta_ang": 2.3}, "RPBE": {"lattice_longer_by_percent": 1.4, "bond_from_its_N_to_Ta_ang": 2.28}}, "orbital_levels_from_the_vacuum_eV": {"about": "An empty level within 1.2 eV of the vacuum is left out.", "r²SCAN+rVV10": {"free_adsorbate": {"highest_filled": -7.51, "lowest_empty": -3.56}}}, "runs_below": "They are those on the slab with its adsorbate, and any that ran out of memory. The references' had like inputs, and are left out with their warnings. The first steps were stopped after six on purpose, which the DFT code can call a failure.", "run_times": ["relaxations with a learned potential, and not DFT (67 atoms): 7 s on one shared H100.", "search for poses with the learned potential PET-MAD-S 1.6.0 and D3 (67 atoms): 429 s on 16 vCPUs (AMD EPYC).", "run in the DFT code that needed more memory, 10 runs: 252 to 841 s each on 8 vCPUs (AMD EPYC).", "r²SCAN+rVV10 first steps from several poses in the DFT code, 2 runs (67 atoms): 1,900 to 2,117 s each on 16 vCPUs (AMD EPYC).", "r²SCAN+rVV10 relaxation, 2 runs (67 atoms): 443 to 619 s each on 16 vCPUs (AMD EPYC).", "r²SCAN+rVV10 forces at displaced structures, for vibrations, in the DFT code (67 atoms): 2,618 s on 16 vCPUs (AMD EPYC).", "r²SCAN+rVV10 single point (67 atoms): 2,896 s on 16 vCPUs (AMD EPYC).", "r²SCAN+rVV10 single point, 2 runs (67 atoms): 942 to 1,040 s each on 8 vCPUs (AMD EPYC).", "rev-vdW-DF2 relaxation (67 atoms): 670 s on 8 vCPUs (AMD EPYC).", "rev-vdW-DF2 single point (67 atoms): 157 s on 8 vCPUs (AMD EPYC).", "vdW-DF2 relaxation (67 atoms): 1,247 s on 16 vCPUs (AMD EPYC).", "vdW-DF2 single point (67 atoms): 288 s on 8 vCPUs (AMD EPYC).", "RPBE relaxation (67 atoms): 492 s on 8 vCPUs (AMD EPYC).", "RPBE single point (67 atoms): 335 s on 8 vCPUs (AMD EPYC)."]}